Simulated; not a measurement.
{"formula": "FeAl2Si2", "space_group": "C2/m", "property": "magnetic ground state among collinear orders", "method": {"name": "r²SCAN", "program": "dft", "known_error": "On metals of V to Ni other than oxides and halides in our tests, it told rightly whether a magnet has a net moment or is an antiferromagnet in 82 of 96, made strong magnets' net moments 14% too large on average, and gave moments to 13 of 22 that have no magnetic order. Its competing phases and elements may have used any of our builds. Put on one zero, their energies agreed within 0.13 meV per atom in nine of ten, but about one magnetic run in fifty ended in another state."}, "notes": ["r²SCAN puts the magnetic metals Cr, Fe and Co too low in energy beside many of their compounds, so one that has been made can seem unstable, most of all where that element is among its competing phases."], "caution": "Some of these results are doubtful; see the notes after them.", "values": {"magnetic_order": "none", "kind_of_order_is_decided_in_this_method": true, "net_moment_μB_per_formula_unit": 0.0}, "structure": {"cell": {"a": 8.459, "b": 3.655, "c": 11.554, "beta": 128.71}, "sites": [["Fe", "4i", 0.1187, 0, 0.3098], ["Al", "4i", 0.4271, 0, 0.8448], ["Al", "4i", 0.4095, 0, 0.3163], ["Si", "4i", 0.1942, 0, 0.9104], ["Si", "4i", 0.1787, 0, 0.5376]], "relaxed_in": "r²SCAN", "starting_structure": "a calculated one from the Alexandria database"}, "ground_state": {"method": "r²SCAN", "program": "dft", "energy_above_hull_meV_per_atom": 57}, "notes_on_the_results": {"notes": ["The crystal's relaxation moved far from the starting structure.", "No lower state came from starting with parallel or opposed spins."]}}